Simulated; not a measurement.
{"formula": "Na2Te", "space_group": "Fm-3m", "property": "relaxed structure and ground state", "method": {"name": "B3LYP", "program": "dft", "in_general": "The crystal is relaxed with density functional theory in a plane-wave PAW code, using B3LYP, a hybrid functional that was fitted to molecules, with a fifth of exact exchange, with spin. DFT starts from a learned potential's guess (PET-MAD or PET-OMat) where that lies near the starting structure, and from the starting structure too where the guess goes far. A few collinear magnetic orders are tried wherever a moment survives, and the relaxation keeps the starting symmetry unless such an order lowers it. All this is at 0 K, for perfectly ordered crystals, without zero-point energy, spin–orbit coupling, a Hubbard U or long-range dispersion forces. Here r²SCAN relaxes each crystal first and searches its magnetic orders. B3LYP then relaxes it again on a coarser k-mesh, and its energy is corrected to the usual mesh by the change that r²SCAN shows between the two. In HSE06, where we tested it, that leaves an error of about 2 meV per atom in an insulator, and up to 20 in a metal. Where both functionals give a crystal no moments and a gap of over 0.15 eV, and r²SCAN shows that the coarser mesh displaces its structure, that is corrected in the same way.", "caveats": ["Spin–orbit coupling, which is left out, may narrow this gap. In our tests on 257 tellurides, pooled over methods from PBE and r²SCAN to hybrids and G₀W₀, it took 0.2 eV off the gap in the median, and up to 0.6."]}, "structure": {"cell": {"a": 7.348}, "sites": [["Na", "8c", 0.25, 0.25, 0.25], ["Te", "4a", 0, 0, 0]], "relaxed_in": "B3LYP", "starting_structure": "a measured one from the Crystallography Open Database", "before_relaxation": {"space_group": "Fm-3m", "cell": {"a": 7.331}, "sites": [["Na", "8c", 0.25, 0.25, 0.25], ["Te", "4a", 0, 0, 0]]}}, "values": {"volume_Å3_per_atom": 33.06, "density_g_per_cm3": 2.91, "formation_energy_eV_per_atom": -1.18, "band_gap_eV": 3.23, "least_direct_gap_eV": 3.23, "magnetic_order": "none"}, "measured": ["Measured at an unlisted temperature: a = 7.331 Å (Klemm et al., Zeitschrift für anorganische und allgemeine Chemie 241, 281, 1939; COD 1538741). Cells that old were often given in kX units, and so may be 0.2% too short. The relaxed volume is 0.7% larger."], "notes_on_the_results": {"notes": ["Relaxed Na₂Te: space group Fm-3m, 3 atoms in the primitive cell, 33.06 Å³ per atom, 2.91 g/cm³", "Neighbours: Na has 4 Te at 3.18 Å [NaTe₄ tetrahedron]. Te has 8 Na at 3.18 Å [TeNa₈ cube]. The shortest Na–Na distance is 3.67 Å.", "Formation energy: −1.180 eV per atom, from bcc Na (space group Im-3m) and trigonal Te (space group P3_121).", "Magnetism: no moments.", "r²SCAN had relaxed the crystal to 32.14 Å³ per atom.", "Band gap (B3LYP): 3.23 eV, direct, at Γ. Spin–orbit coupling, which is left out, may narrow this gap. In our tests on 257 tellurides, pooled over methods from PBE and r²SCAN to hybrids and G₀W₀, it took 0.2 eV off the gap in the median, and up to 0.6. On this structure r²SCAN's gap is 2.59 eV, and direct."]}, "run_times": {"this_calculation": ["The learned potential PET-MAD, first guess at the structure, which DFT may not use (3 atoms): 10 s on 4 vCPUs (AMD EPYC).", "r²SCAN single point, 4 runs (3 atoms): from 1 s to 3 s (both of those: 7×7×7 k-mesh) on 4 vCPUs (AMD EPYC), summing to 8 s.", "r²SCAN relaxation (3 atoms, 5×5×5 k-mesh, 4 steps): 3 s on 4 vCPUs (AMD EPYC).", "B3LYP relaxation (3 atoms, 4×4×4 k-mesh, 4 steps): 34 s on 16 vCPUs (AMD EPYC).", "r²SCAN single point with band energies, 2 runs (3 atoms, 5×5×5 k-mesh): 1 s (bands at 2 k-points) and 2 s (bands at 29 k-points) on 4 vCPUs (AMD EPYC).", "B3LYP single point (3 atoms, 5×5×5 k-mesh): 4 s on 16 vCPUs (AMD EPYC).", "Together these used 12 vCPU-minutes."]}}